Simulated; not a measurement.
{"formula": "LaNiAsN", "space_group": "P4/nmm", "property": "Bader charges", "method": {"name": "r²SCAN, with Bader's analysis of the density", "program": "our DFT code", "known_error": "In our tests on over 100 crystals, our DFT code's and VASP's mean charges of an element differed by 0.01 e in the median, and by about 0.3 e at most, in perchlorates, where our DFT code's match a calculation with all the electrons."}, "notes": ["A Bader charge is not an oxidation state: in a salt it's usually smaller, and in an alloy it also counts how the atoms share the space.", "Our own script averages the atoms' charges, and gives any maximum of the density on a bond between two like atoms of a non-metal or metalloid to those atoms.", "Electrons between the atoms, as in an electride, count as an atom's unless the density has a maximum there."], "structure": {"origin_choice": 2, "cell": {"a": 3.898, "c": 8.399}, "sites": [["La", "2c", 0.25, 0.25, 0.3392], ["Ni", "2a", 0.75, 0.25, 0], ["As", "2c", 0.25, 0.25, 0.8532], ["N", "2c", 0.25, 0.25, 0.6263]], "relaxed_in": "r²SCAN", "starting_structure": "a calculated one from the Alexandria database"}, "values": {"mean_charges_e": {"La": 1.77, "Ni": -0.04, "As": -0.08, "N": -1.65}, "mean_basin_volumes_Å3": {"La": 19.9, "Ni": 12.5, "As": 16.3, "N": 15.0}}, "ground_state": {"method": "r²SCAN", "program": "our DFT code", "energy_above_hull_meV_per_atom": 0, "magnetic_order": "none"}, "run_times": {"this_property": ["Our DFT code, r²SCAN single point with Bader charges (8 atoms, 648 k-points): 23 s on 4 vCPUs (AMD EPYC)."]}}